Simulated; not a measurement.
{"formula": "Ba3BiZr2O9", "space_group": "P-3m1", "property": "plasma frequency and Fermi velocity", "method": {"name": "r²SCAN", "program": "The DFT code and BoltzTraP2 26.3.1", "known_error": "In our tests on 28 metals, its plasma frequencies missed the measured ones by 13% in the median and were mostly too high, most of all in the magnets Fe and FeSn, at 1.7 and 2.6 times the measured."}, "notes": ["BoltzTraP2 interpolated the bands from 238 irreducible k-points. The sums over the Fermi surface are at 300 K, without spin–orbit coupling. The plasma frequency is Drude's, unscreened. All electrons are taken to have one mean free path λ, which isn't calculated. Correlations that make electrons heavier are left out.", "These are the figures of the magnetic order that is given, and can change much with that order.", "The remaining notes are on the crystal's structure and ground state.", "Without a U, r²SCAN can turn an insulating oxide or halide with moments into a metal.", "r²SCAN can give a metal moments that are too large, or that the real one lacks, and can choose the wrong order."], "caution": "Some of these results are doubtful; see the notes after them.", "values": {"plasma_frequency_eV": 0.25, "rms_fermi_velocity_1e5_m_per_s": 1.54, "resistivity_times_mean_free_path_1e-16_ohm_m2": null, "lowest_plasma_frequency_eV": 0.24, "highest_plasma_frequency_eV": 0.26, "resistivity_times_mean_free_path_along_best_axis_1e-16_ohm_m2": null, "resistivity_times_mean_free_path_along_worst_axis_1e-16_ohm_m2": null, "spin_polarisation_of_current_percent": -17}, "structure": {"cell": {"a": 6.028, "c": 7.392}, "sites": [["Ba", "1a", 0, 0, 0], ["Ba", "2d", "1/3", "2/3", 0.3347], ["Bi", "1b", 0, 0, 0.5], ["Zr", "2d", "1/3", "2/3", 0.8399], ["O", "3e", 0.5, 0, 0], ["O", "6i", 0.1718, 0.8282, 0.6746]], "relaxed_in": "r²SCAN", "starting_structure": "a calculated one from the Alexandria database"}, "ground_state": {"method": "r²SCAN", "program": "dft", "energy_above_hull_meV_per_atom": 50, "magnetic_order": "ferromagnetic", "kind_of_order_is_decided_in_this_method": false}, "notes_on_the_results": {"notes": ["The plasma frequency is 0.26 eV in the ab plane and 0.24 along c, with a root mean square of 0.25.", "The resistivity times λ is 1200 × 10⁻¹⁶ Ω m² in the ab plane and 1400 along c, with a harmonic mean of 1200. A product of over 999 isn't given as a value, since it is only rough, and the k-mesh's noise can make it far too low.", "The mean plasma frequency is 0.16 eV for the majority spin and 0.19 eV for the minority spin, which add in squares. In these sums the two spins have 0.01 and 0.01 states per eV and atom, with root-mean-square velocities of 1.36 and 1.71 × 10⁵ m/s. With one relaxation time, the current's spin polarisation is 17%, in favour of the minority spin.", "In this method it has few carriers, whose number rests on a slight overlap of the bands, so these figures are only rough.", "The remaining notes are on the crystal's structure and ground state.", "The magnetic order is undecided, since a rougher run with opposed spins, which are slight within the atomic spheres, ended near or below parallel spins and wasn't followed up.", "By the formula's charges, its Bi has a partly filled s shell, so in the real crystal those ions may split into two valences, and have no moments. In our tests the lowest forms of BaBiO₃, SrBiO₃ and BiO₂ had two Bi sites and no moments."]}, "run_times": {"this_property": ["r²SCAN single point with band energies, 5 runs (15 atoms, 448 k-points, spin-polarised): from 20 s (bands at 55 k-points) to 41 s (bands at 320 k-points) on 16 vCPUs (AMD EPYC), summing to 2.5 min.", "BoltzTraP2, band interpolation and Boltzmann transport, 3 runs (15 atoms, 2 bands): from 2 s (55 irreducible k-points) to 2 s (238 irreducible k-points) on 4 vCPUs (Intel Xeon), summing to 6 s.", "Together these used 40 vCPU-minutes."]}}